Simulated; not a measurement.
{"material": "amorphous SiO₂/largely crystalline HfO₂ with an oxide layer of Nb, at 10.9×10¹⁴ cations/cm²", "family": "thinner and thicker dipole layers between amorphous silica and largely crystalline hafnia", "design": {"dopant": "Nb", "codopant": null, "share": 50, "cations": 12}, "added_cations_1e14_per_cm2": {"Nb": 10.88}, "method": "Learned potentials made this structure. NEP89 quenched the two films, and PET-MAD relaxed them, and then, with every mass set to 25 u, melted the middle of the stack at 5000 K, held it at 3200 K for 4.5 ps, cooled it to 1400 K in 9 ps and then to 100 K, and relaxed it. r²SCAN at 500 eV (PAW, Γ point, dipole correction) then relaxed it for up to 12 steps, towards 0.12 eV/Å. Atoms tagged 0 stayed where the potentials put them, and those tagged 2 moved as one body. The undoped stacks' and crystalline oxides' values were calculated beforehand in the DFT code, with the same PAW files. A threshold shift is the vacuum step of a blank, which is the same stack with a layer of HfO₂, less this stack's. The blank's layer has as many cations as this one. What HSE06 adds to the blank is taken from a blank with eight. No cell was tested for whether bonds still join the silica to the hafnia.", "check_against_measurements": "At this dose the method failed its check. With La, Al and Y, mean shifts from the blank were 0.37 V off, where predicting no shift gives 0.29, though the three came out in the measured order. From the stack with no layer, which wasn't the check's zero, they were 0.20 V off. The measured values were interpolated or scaled from other doses, and the other elements and quantities are unchecked at this one. No measured shift was compared for Nb.", "limits": "There is no silicon channel, gate metal or fixed charge, and the layer was put at the interface by hand. The potentials have no explicit long-range electrostatics. PET-MAD's energies favour large dipoles more than r²SCAN's do, so it probably exaggerates differences between layers. The slab's free faces can set its gap. The melt's height is fixed by an assumed volume for each oxide, which the added thickness mostly repeats.", "note": "This is one small glass. Its step scatters from glass to glass by 0.6 to 1.2 V, depending on the layer, so only the mean of many is a prediction. A state's shares are as the DFT code divides it among the atoms, and another division would give other shares.", "zero_of_the_shifts": "The blank only adds HfO₂ to HfO₂, which should shift nothing, yet its vacuum step lies 0.41 ± 0.05 V from that of the stack with no layer, for an unknown cause. So the zero of these shifts is unsure by about that much, and those from the blank were mostly more negative than the measured ones.", "threshold_shift_of_all_cells_V": {"mean": -0.447, "standard_error": 0.063, "cells": 127, "mean_from_the_stack_with_no_layer": -0.03}, "r2SCAN": {"vacuum_step_hafnia_less_silica_eV": -1.405, "slab_gap_eV": 2.791, "highest_filled_state_shares": {"Si": 0.0, "O": 0.94, "Hf": 0.06, "Nb": 0.0}, "lowest_empty_state_shares": {"Si": 0.0, "O": 0.32, "Hf": 0.01, "Nb": 0.67}, "threshold_shift_V": -0.531, "largest_force_left_eV_per_angstrom": 0.101, "dopants": {"Nb": {"effective_coordination_number": 4.99, "oxygen_bond_angstrom": 1.927, "share_of_its_oxygens_on_Si": 0.32, "share_of_its_oxygens_on_Hf": 0.34}}, "Si_O_Si_bridges": 41, "oxygens_on_one_Si": 14, "O_O_bonds": 0}, "structure_from_the_learned_potentials": {"cell_angstrom": [10.5, 10.5, 32.0], "elements": "Si O Si Si Si O O Si O O Si O O O O O Si O Si O O O O Si O Si Si O O O O Si O O O Si Si Si O O O Si Si Si Si O Si O O O O O O Si O O Si O O O O O O O O O Si O O Si O O Hf Hf O O O O Hf O Hf O O O O O O O Hf O O O O Hf Hf O O O Hf Hf O O Hf Hf O O O Hf O O O O O O O Hf Hf O Hf O O O O O O O O Hf O Hf O Hf Hf O O Hf O Hf O Hf O Hf Hf O O O O Nb O O O O Nb Nb O O O Nb O O O O O Nb Nb O O O Nb O Nb Nb O O Nb O O O O Nb Nb O O O O O", "tags": "000101000001100001110101011000110100001110110110101011000011010011101011212221211122111211212222122122212211221122212211112211121211211221221111111111111111111111111111111111111111111111", "positions_angstrom": [[4.517, 4.554, 6.475], [3.075, 4.313, 7.168], [4.161, 9.939, 6.492], [7.326, 8.286, 12.66], [8.043, 7.101, 6.557], [4.332, 0.648, 10.498], [4.951, 3.144, 5.818], [3.866, 0.668, 8.972], [1.1, 3.578, 8.835], [8.564, 9.489, 8.923], [5.426, 1.963, 6.835], [9.208, 0.312, 11.355], [1.596, 3.871, 11.619], [9.339, 2.092, 8.563], [1.422, 2.11, 6.727], [8.844, 5.83, 5.961], [1.598, 0.598, 7.308], [6.228, 9.005, 13.624], [3.047, 3.42, 12.096], [7.489, 8.856, 11.155], [9.036, 8.365, 6.619], [6.373, 4.376, 12.104], [6.899, 2.22, 7.401], [6.767, 5.362, 13.345], [2.257, 0.732, 8.786], [3.614, 7.437, 12.211], [8.882, 9.427, 10.529], [7.51, 6.721, 8.055], [4.508, 1.939, 8.189], [8.569, 0.456, 6.666], [2.174, 7.316, 11.419], [1.01, 8.413, 11.71], [5.689, 4.797, 7.581], [9.062, 7.905, 17.887], [2.621, 10.382, 6.272], [6.006, 6.187, 8.354], [9.541, 4.578, 6.676], [8.461, 1.982, 7.182], [3.79, 7.663, 13.857], [4.344, 6.075, 11.907], [10.186, 8.434, 10.783], [9.264, 9.726, 7.456], [5.206, 4.973, 11.125], [9.616, 5.262, 14.585], [1.624, 3.633, 7.282], [10.259, 10.479, 13.85], [9.415, 0.925, 12.868], [5.227, 0.574, 6.02], [4.236, 8.821, 11.649], [0.638, 4.596, 6.417], [0.848, 8.167, 13.287], [5.017, 7.252, 7.633], [1.706, 9.912, 11.567], [4.535, 4.115, 14.631], [9.304, 4.631, 8.31], [4.519, 5.859, 5.484], [5.155, 7.275, 6.006], [0.322, 10.137, 7.501], [6.867, 6.764, 12.592], [3.368, 4.113, 13.531], [6.736, 7.377, 5.622], [3.957, 4.279, 16.114], [4.384, 8.617, 5.585], [4.37, 9.854, 8.131], [5.362, 2.709, 14.447], [9.704, 3.751, 10.745], [0.077, 3.732, 12.119], [8.979, 3.137, 6.16], [8.762, 8.336, 13.318], [10.008, 3.449, 9.195], [4.149, 3.754, 10.934], [9.905, 6.75, 15.146], [3.608, 2.846, 24.996], [1.804, 6.306, 22.412], [8.851, 1.435, 24.511], [3.61, 1.474, 26.471], [1.861, 3.964, 24.694], [5.244, 10.263, 20.876], [0.109, 2.849, 24.992], [7.13, 2.541, 22.841], [5.302, 1.095, 22.409], [8.929, 2.424, 20.943], [5.356, 1.435, 24.51], [3.606, 6.734, 26.441], [0.025, 5.235, 22.718], [0.179, 7.798, 22.786], [7.726, 2.948, 18.836], [1.863, 9.221, 24.682], [5.417, 6.416, 22.431], [5.334, 2.547, 20.989], [7.108, 4.294, 26.515], [10.441, 3.986, 18.931], [3.605, 4.292, 26.516], [0.111, 8.104, 24.962], [5.356, 5.442, 26.08], [8.857, 3.961, 24.7], [10.301, 0.428, 19.408], [3.614, 9.53, 26.5], [8.861, 0.179, 26.088], [0.336, 8.798, 20.903], [5.356, 3.962, 24.704], [0.11, 4.294, 26.509], [7.111, 8.1, 24.966], [10.342, 6.381, 18.56], [0.108, 6.734, 26.434], [5.354, 6.689, 24.488], [3.694, 5.269, 22.646], [8.922, 6.514, 22.252], [5.366, 9.218, 24.685], [1.86, 6.694, 24.484], [5.844, 0.172, 15.678], [0.847, 8.374, 18.771], [7.106, 1.476, 26.472], [0.112, 9.532, 26.5], [0.11, 1.475, 26.461], [8.744, 1.051, 22.46], [3.612, 8.101, 24.964], [7.106, 6.734, 26.443], [7.113, 3.797, 21.228], [3.692, 7.816, 22.914], [5.411, 4.984, 20.867], [8.718, 4.949, 20.848], [8.852, 6.69, 24.485], [7.115, 9.531, 26.506], [7.141, 5.276, 22.652], [10.482, 6.562, 20.464], [10.425, 10.444, 22.286], [1.86, 5.442, 26.073], [7.019, 10.438, 22.764], [7.106, 2.848, 24.997], [0.168, 2.528, 22.811], [6.885, 9.009, 21.151], [8.858, 5.442, 26.075], [1.42, 2.262, 20.474], [7.064, 7.774, 22.81], [5.363, 0.18, 26.089], [1.864, 1.438, 24.509], [0.003, 3.906, 21.153], [8.861, 9.219, 24.683], [1.864, 0.18, 26.086], [3.422, 2.595, 22.655], [1.716, 1.095, 22.31], [3.611, 9.052, 21.273], [5.266, 7.692, 20.887], [0.971, 9.001, 16.083], [10.39, 4.93, 13.191], [4.497, 6.136, 18.106], [4.774, 8.988, 14.829], [9.887, 1.961, 17.592], [7.688, 0.179, 17.873], [3.57, 8.81, 18.995], [8.585, 9.44, 15.642], [2.028, 9.198, 17.603], [6.764, 1.599, 14.998], [3.813, 10.314, 13.93], [6.537, 8.51, 18.88], [3.526, 0.074, 22.721], [3.05, 4.663, 17.722], [9.894, 4.214, 15.802], [1.678, 5.92, 17.754], [10.2, 2.332, 12.819], [5.814, 5.786, 9.888], [6.098, 8.081, 16.386], [8.586, 1.2, 19.157], [1.03, 1.982, 18.621], [3.629, 3.842, 19.273], [2.082, 0.513, 17.904], [7.922, 1.195, 13.55], [8.905, 3.722, 17.407], [7.611, 2.687, 16.19], [10.13, 8.678, 14.632], [7.748, 8.904, 17.189], [3.696, 8.636, 16.542], [2.1, 7.668, 20.994], [4.936, 7.887, 18.074], [7.934, 0.198, 20.566], [8.614, 5.45, 17.877], [1.962, 3.1, 17.43], [2.976, 1.842, 12.385], [3.388, 0.039, 12.029], [3.815, 3.912, 21.22], [1.952, 4.668, 21.088], [8.773, 8.24, 20.983], [5.561, 5.339, 14.427], [1.934, 10.161, 20.842], [8.064, 4.976, 14.18]]}, "structure_after_r2SCAN": {"cell_angstrom": [10.5, 10.5, 32.0], "elements": "Si O Si Si Si O O Si O O Si O O O O O Si O Si O O O O Si O Si Si O O O O Si O O O Si Si Si O O O Si Si Si Si O Si O O O O O O Si O O Si O O O O O O O O O Si O O Si O O Hf Hf O O O O Hf O Hf O O O O O O O Hf O O O O Hf Hf O O O Hf Hf O O Hf Hf O O O Hf O O O O O O O Hf Hf O Hf O O O O O O O O Hf O Hf O Hf Hf O O Hf O Hf O Hf O Hf Hf O O O O Nb O O O O Nb Nb O O O Nb O O O O O Nb Nb O O O Nb O Nb Nb O O Nb O O O O Nb Nb O O O O O", "tags": "000101000001100001110101011000110100001110110110101011000011010011101011212221211122111211212222122122212211221122212211112211121211211221221111111111111111111111111111111111111111111111", "positions_angstrom": [[4.517, 4.554, 6.475], [3.075, 4.313, 7.168], [4.161, 9.939, 6.492], [7.191, 8.184, 12.62], [8.043, 7.101, 6.557], [4.301, 0.612, 10.507], [4.951, 3.144, 5.818], [3.866, 0.668, 8.972], [1.1, 3.578, 8.835], [8.564, 9.489, 8.923], [5.426, 1.963, 6.835], [9.084, 0.22, 11.389], [1.465, 3.804, 11.609], [9.339, 2.092, 8.563], [1.422, 2.11, 6.727], [8.844, 5.83, 5.961], [1.598, 0.598, 7.308], [6.051, 8.817, 13.599], [2.936, 3.396, 12.044], [7.362, 8.766, 11.11], [9.036, 8.365, 6.619], [6.208, 4.28, 12.072], [6.899, 2.22, 7.401], [6.646, 5.239, 13.316], [2.257, 0.732, 8.786], [3.485, 7.392, 12.2], [8.778, 9.354, 10.537], [7.51, 6.721, 8.055], [4.508, 1.939, 8.189], [8.569, 0.456, 6.666], [2.049, 7.255, 11.415], [0.899, 8.364, 11.712], [5.689, 4.797, 7.581], [8.741, 7.785, 17.912], [2.621, 10.382, 6.272], [6.006, 6.187, 8.354], [9.541, 4.578, 6.676], [8.461, 1.982, 7.182], [3.6, 7.592, 13.851], [4.294, 6.083, 11.876], [10.076, 8.359, 10.787], [9.264, 9.726, 7.456], [5.097, 4.949, 11.076], [9.447, 5.136, 14.591], [1.624, 3.633, 7.282], [10.101, 10.426, 13.915], [9.272, 0.847, 12.894], [5.227, 0.574, 6.02], [4.102, 8.775, 11.635], [0.638, 4.596, 6.417], [0.707, 8.106, 13.286], [5.017, 7.252, 7.633], [1.59, 9.864, 11.574], [4.377, 4.057, 14.602], [9.304, 4.631, 8.31], [4.519, 5.859, 5.484], [5.155, 7.275, 6.006], [0.322, 10.137, 7.501], [6.869, 6.626, 12.566], [3.255, 4.122, 13.46], [6.736, 7.377, 5.622], [3.732, 4.191, 16.059], [4.384, 8.617, 5.585], [4.37, 9.854, 8.131], [5.159, 2.621, 14.402], [9.622, 3.72, 10.732], [-0.046, 3.656, 12.129], [8.979, 3.137, 6.16], [8.616, 8.355, 13.279], [10.008, 3.449, 9.195], [3.989, 3.781, 10.853], [9.672, 6.653, 15.105], [3.232, 2.612, 25.0], [1.46, 6.109, 22.423], [8.475, 1.201, 24.515], [3.234, 1.239, 26.475], [1.485, 3.73, 24.698], [4.883, 10.07, 20.876], [-0.267, 2.615, 24.996], [6.755, 2.325, 22.842], [4.936, 0.894, 22.403], [8.547, 2.242, 20.952], [4.981, 1.201, 24.514], [3.23, 6.499, 26.446], [-0.336, 5.053, 22.712], [-0.173, 7.587, 22.788], [7.435, 2.823, 18.789], [1.487, 8.986, 24.686], [5.05, 6.225, 22.424], [4.961, 2.357, 20.989], [6.733, 4.06, 26.519], [10.182, 3.753, 18.979], [3.229, 4.057, 26.521], [-0.264, 7.869, 24.967], [4.981, 5.208, 26.084], [8.481, 3.726, 24.704], [9.999, 0.377, 19.424], [3.238, 9.295, 26.505], [8.486, -0.055, 26.092], [-0.016, 8.594, 20.923], [4.98, 3.727, 24.708], [-0.265, 4.06, 26.513], [6.735, 7.866, 24.971], [10.075, 6.304, 18.518], [-0.268, 6.499, 26.438], [4.978, 6.454, 24.492], [3.339, 5.044, 22.664], [8.552, 6.317, 22.258], [4.99, 8.984, 24.689], [1.485, 6.459, 24.488], [5.699, 0.041, 15.636], [0.533, 8.278, 18.769], [6.73, 1.241, 26.476], [-0.263, 9.297, 26.505], [-0.265, 1.24, 26.466], [8.368, 0.84, 22.46], [3.237, 7.867, 24.968], [6.73, 6.5, 26.447], [6.743, 3.617, 21.254], [3.328, 7.59, 22.903], [5.042, 4.79, 20.88], [8.373, 4.747, 20.877], [8.477, 6.456, 24.489], [6.739, 9.296, 26.51], [6.771, 5.071, 22.671], [10.102, 6.406, 20.413], [10.055, 10.248, 22.286], [1.484, 5.208, 26.077], [6.66, 10.225, 22.75], [6.73, 2.613, 25.002], [-0.199, 2.318, 22.812], [6.537, 8.82, 21.126], [8.482, 5.207, 26.079], [1.169, 2.083, 20.492], [6.684, 7.571, 22.801], [4.988, -0.055, 26.093], [1.488, 1.203, 24.513], [-0.348, 3.704, 21.191], [8.485, 8.984, 24.687], [1.488, -0.055, 26.09], [3.058, 2.383, 22.662], [1.361, 0.883, 22.316], [3.252, 8.848, 21.271], [4.914, 7.496, 20.855], [0.77, 8.852, 16.092], [10.283, 4.83, 13.227], [4.244, 6.004, 18.051], [4.607, 8.896, 14.831], [9.597, 1.82, 17.554], [7.393, 0.07, 17.859], [3.246, 8.632, 18.997], [8.397, 9.3, 15.656], [1.768, 9.105, 17.641], [6.561, 1.509, 14.943], [3.711, 10.256, 13.884], [6.245, 8.388, 18.874], [3.169, -0.141, 22.725], [2.79, 4.531, 17.677], [9.7, 4.109, 15.828], [1.416, 5.772, 17.741], [10.06, 2.251, 12.804], [5.781, 5.77, 9.88], [5.846, 7.956, 16.377], [8.277, 1.077, 19.176], [0.723, 1.929, 18.623], [3.287, 3.742, 19.268], [1.77, 0.404, 17.93], [7.76, 1.118, 13.534], [8.648, 3.568, 17.393], [7.365, 2.595, 16.15], [9.963, 8.59, 14.62], [7.477, 8.814, 17.158], [3.485, 8.611, 16.553], [1.743, 7.457, 20.99], [4.659, 7.758, 18.07], [7.595, 0.013, 20.54], [8.404, 5.299, 17.891], [1.704, 2.968, 17.385], [2.906, 1.82, 12.345], [3.284, 0.003, 12.003], [3.437, 3.714, 21.23], [1.582, 4.494, 21.109], [8.422, 8.061, 21.017], [5.449, 5.251, 14.415], [1.572, 9.952, 20.859], [7.927, 4.768, 14.13]]}, "run_times": ["melt and quench of 2 cells with the learned potential PET-MAD, 64 runs (186 atoms): 3,165 to 6,610 s each on 4 vCPUs (AMD EPYC, Intel Xeon).", "r²SCAN relaxation, 128 runs (186 atoms): 113 to 1,153 s each on 16 vCPUs (AMD EPYC, Intel Xeon).", "HSE06 single point, 4 runs (186 atoms): 591 to 1,228 s each on 16 vCPUs (AMD EPYC, Intel Xeon)."]}